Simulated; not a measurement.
{"formula": "TlCdGaF6", "space_group": "Imma", "property": "spin–orbit splittings at the band edges", "method": {"name": "r²SCAN with spin–orbit coupling", "program": "dft", "known_error": "In our tests on 11 semiconductors with no atom heavier than tellurium, r²SCAN's split-off energies were typically 5% under the measured ones (in Carrier and Wei, arXiv:cond-mat/0403409), while its gaps are usually too narrow, and its spin splittings have had only one test against measurement (Sakano et al., arXiv:1205.3005)."}, "notes": ["The bands, and so the gap, were made self-consistent with spin–orbit coupling, with no atom moved.", "The crystal has an inversion, which with time reversal keeps every level twofold, so no band's spins are split.", "Coordinates of k are in the reciprocal axes of the conventional cell.", "The remaining notes are on the crystal's structure and ground state.", "Without spin–orbit coupling, the gap in r²SCAN of a halide of Tl or Pb is typically about 10% too narrow."], "structure": {"cell": {"a": 7.425, "b": 7.407, "c": 10.043}, "sites": [["Tl", "4e", 0, 0.25, 0.6497], ["Cd", "4c", 0.25, 0.25, 0.25], ["Ga", "4a", 0, 0, 0], ["F", "4e", 0, 0.25, 0.0381], ["F", "4e", 0, 0.25, 0.3581], ["F", "16j", 0.1779, 0.0168, 0.8684]], "relaxed_in": "r²SCAN", "starting_structure": "a calculated one from the Alexandria database"}, "values": {"r²SCAN_gap_without_the_coupling_eV": 4.81, "r²SCAN_gap_with_the_coupling_eV": 4.73, "valence_top_at": "near k = (0.5, 0, 0.01)", "conduction_bottom_at": "zone-boundary point k = (0, 0.5, 0.5)", "valence_spin_splitting_meV": 0, "valence_spin_splitting_coefficient_α_eV_Å": 0, "conduction_spin_splitting_meV": 0, "conduction_spin_splitting_coefficient_α_eV_Å": 0}, "ground_state": {"method": "r²SCAN", "program": "dft", "energy_above_hull_meV_per_atom": 27, "magnetic_order": "none"}, "notes_on_the_results": {"notes": ["Without the coupling, neither edge is a threefold level that lies clear of the other bands, so no split-off energy is given."]}, "run_times": {"this_property": ["r²SCAN+SOC single point with band energies (18 atoms, 45 k-points, with a search for the band edges over many further k-points): 32 s on 16 vCPUs (Intel Xeon)."]}}